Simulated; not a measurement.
{"property": "core-level binding energies and their shifts (XPS)", "surface": "hydroxylated hexagonal La₂O₃(0001), with 10.0 OH per nm²", "species": "pyridine (pyridine), adsorbed whole. Its N is bonded to 1 La of the surface.", "structure_from": "r²SCAN+rVV10 in our DFT code relaxed it, after a search with a learned potential. It's the lowest structure found in which the adsorbate stays whole, and its reactions, which may lead lower, weren't searched for. In that functional it lies at -0.74 eV from the clean slab and the free adsorbate.", "series": ["Core levels after adsorption of pyridine on hydroxylated crystalline oxides, changing the oxide", "Core levels after adsorption of pyridine on hexagonal La₂O₃(0001), changing how the surface is ended"], "slab": "The slab was cut from the bulk crystal, with 2 layers of five planes, of which the lowest is held. Water was split on it, at places that were sought with the learned potential PET-MAD and ranked in r²SCAN+rVV10. Its top layer is an oxyhydroxide, with one OH in twelve buried. Its back is bare and relaxed. Here its cell has 60 O, 36 La, 17 H, 5 C and N in all, on 1.20 nm², which makes 0.83 of the added species per nm². The ending has many forms. This is the lowest that a search found in this cell, and an adsorbate may bring about a lower one. The clean face is metastable, as a rearranged form of a slab of 108 atoms lies about 0.2 eV lower in r²SCAN+rVV10.", "definition": "A binding energy is the energy that takes one electron out of that atom's core shell, with the other electrons relaxed and the nuclei held, as in the main line of an X-ray photoelectron spectrum (XPS). It counts from the clean face's vacuum level, with the substrate's own lines held where they are on the clean face, as spectra are aligned in practice. A measured spectrum counts from the sample's Fermi level, and so lies several eV lower, so it's the distances between the lines here, the substrate's included, that compare with one. A shift is this line less the other, so that a positive one is a higher binding energy. Its initial-state part is the change in the depth of the shell's Kohn–Sham level without a hole, and its final-state part is the rest, which is negative where the hole is better screened. Satellites, multiplets and vibrations are left out.", "method": "Plane-wave PAW DFT in VASP 6.6.1, in r²SCAN, HSE06 and PBEsol, all on that one structure, with a cutoff of 450 eV, real-space projectors, Gaussian smearing of 0.05 eV, the Γ point, and the Coulomb kernel cut off across the vacuum. The PAW files are O, La, H, C and N_GW. Each energy is the difference of two self-consistent total energies, with and without the hole (ΔSCF). The hole is spherical and has no spin, and the rest of the core is frozen. The runs have no spin. The electron leaves the slab. Our own classical correction turns the thin slab, with a hole in every cell, into a thick solid with one hole. It treats the hole as a charge in a layered dielectric (after Komsa and Pasquarello, Phys. Rev. Lett. 110, 095505, 2013), whose permittivity is the slab's own answer to a field in r²SCAN. With a hole the bands' fillings are held, with few or no empty bands, so VASP's warnings of too few bands and of their order are expected. The energy is minimised until a step gains under 3 meV, or for at most 16 steps (twice, if those still gain over 30), in PBEsol from the ground state's orbitals, and then in each other functional from the last one's. That aims at the state which grows out of the ground state, though where the hole pulls an empty level down, electrons can drift into it. Charges are Bader's, from critic2, and count the hole's own. They're only a rough guide to a shift, since a hole makes its atom's basin swell, and the border between two atoms of one element moves easily. So a species' gain of Bader electrons overstates what the hole draws from the slab, most of all where its atom is bonded to the surface. A bond here is a distance within about 0.4 Å of the sum of two covalent radii.", "scale": "The calculation gives only differences, so each functional is made to match one measured line of each element, which no shift depends on: N 1s at 405.52 eV in NH3 gas (as given by Jana and Herbert, 2023); C 1s at 290.84 eV in CH4 gas (as given by Wang and Chong, 2025); O 1s at 539.9 eV in H2O gas (as given by Ozaki et al., 2016).", "known_errors": "Our lab check was on OH, water and small molecules on oxides, half of them on TiO₂. r²SCAN missed 14 measured shifts between two lines of one element in one sample by 0.30 eV on average, or 11% of their mean size (HSE06 by 0.31 eV and PBEsol by 0.29 eV), and by 1.1 at most, and had the right sign in 14 of the 14 of 0.2 eV or more. It missed 4 distances between lines of unlike elements by 0.34 eV on average, or 0.16% (HSE06 by 0.26 eV and PBEsol by 0.53 eV), and by 0.5 at most. That met our own marks. It had no case like this one, with such a species on this sort of substrate, so these values' errors may be larger. On the molecules by which we chose the PAW files, r²SCAN's shifts differed on average from those of all-electron PySCF, whose whole core relaxes, by 0.04 eV for N (1%; 8 molecules; 0.02 eV in the final-state part alone), 0.05 eV for C (1%; 10 molecules; 0.03 eV in the final-state part alone) and 0.03 eV for O (2%; 8 molecules; 0.05 eV in the final-state part alone). In tests on a few insulators and semiconductors, a line moved by 0.03 eV on average and 0.16 at most with the holes twice as far apart, at the same coverage (21 holes, in PBEsol); by 0.03 eV on average and 0.10 at most with a thicker slab (9 holes, in PBEsol); by 0.01 eV on average and 0.08 at most with a finer k-mesh (15 holes, in PBEsol); by 0.03 eV on average and 0.13 at most with a cutoff of 600 eV and exact projectors (9 holes, in r²SCAN). Between our thin slabs of one compound, the distance of the substrate's own lines from each other varies by up to about 0.4 eV (0.7 in SrTiO₃). No shift of a surface species from a free molecule was checked against measurements, and such a one also has the error of the face's vacuum level. The lines are for this coverage, and include the field of the species in the other cells. In three PBEsol tests outside metals, a quarter of the coverage moved a line by 0.14 to 0.37 eV, or 14 to 27% of the species' change to the vacuum level. A line also depends on its structure: bonds 0.02 Å shorter moved one molecule's Hf 4f by 0.22 eV.", "not_calculated": "La's line, which charge transfer splits in two.", "substrate": {"about": "Its own lines are of a hole on one atom near the clean slab's middle, which is only 6 Å under its outermost atoms, moved by their initial-state shifts to the mean of that element's atoms there.", "doubt": "The energy of the hole in O was slow to settle, so such a line, and the shifts from it, are less sure.", "binding_energy_eV": {"O 1s": {"r²SCAN": 532.08, "HSE06": 532.0, "PBEsol": 532.34}}, "standard_deviation_of_those_atoms'_levels_in_r²SCAN_eV": {"O": 0.11}, "electronic_permittivity_in_the_slab's_middle_in_r²SCAN": 4.2, "change_of_the_vacuum_level_from_the_clean_face's_in_r²SCAN_eV": -0.3}, "lines": [{"line": "N 1s", "atom": "N1", "which_is": "N in pyridine, bonded to 2 C, and to La of the surface", "atoms_like_it_with_itself": 1, "bond_lengths_ang": {"C": [1.34, 1.34], "surface La": [2.94]}, "height_over_the_clean_face's_outermost_heavy_atom_ang": 1.2, "doubt": "Its energy was slow to settle, as La₂O₃'s is without a hole too, and so is a little less sure.", "binding_energy_eV": {"r²SCAN": 403.72, "HSE06": 403.84, "PBEsol": 403.78}, "shifts": [{"from": "free pyridine's N bonded to 2 C", "eV": {"r²SCAN": -0.86, "HSE06": -0.78, "PBEsol": -0.9}, "initial-state_part_in_r²SCAN_eV": 0.45, "final-state_part_in_r²SCAN_eV": -1.31}], "in_r²SCAN": {"bader_charge_without_and_with_the_hole_e": [-1.32, -1.18], "species'_gain_of_bader_electrons_with_the_hole": 0.14, "correction_for_the_hole's_images_already_included_eV": 3.38}}, {"line": "C 1s", "atom": "C2", "which_is": "C in pyridine, bonded to H, N and C", "atoms_like_it_with_itself": 2, "bond_lengths_ang": {"H": [1.09], "N": [1.34], "C": [1.39]}, "height_over_the_clean_face's_outermost_heavy_atom_ang": 1.4, "doubt": "Its energy was slow to settle, as La₂O₃'s is without a hole too, and so is a little less sure.", "binding_energy_eV": {"r²SCAN": 290.23, "HSE06": 290.35, "PBEsol": 290.2}, "shifts": [{"from": "free pyridine's C bonded to H, N and C", "eV": {"r²SCAN": -1.11, "HSE06": -1.05, "PBEsol": -1.19}, "initial-state_part_in_r²SCAN_eV": 0.13, "final-state_part_in_r²SCAN_eV": -1.24}], "in_r²SCAN": {"bader_charge_without_and_with_the_hole_e": [0.52, -0.71], "species'_gain_of_bader_electrons_with_the_hole": 0.13, "correction_for_the_hole's_images_already_included_eV": 3.4}}, {"line": "C 1s", "atom": "C3", "which_is": "C in pyridine, bonded to H and 2 C", "atoms_like_it_with_itself": 3, "bond_lengths_ang": {"H": [1.08], "C": [1.39, 1.39]}, "height_over_the_clean_face's_outermost_heavy_atom_ang": 3.0, "doubt": "Its energy was slow to settle, as La₂O₃'s is without a hole too, and so is a little less sure.", "binding_energy_eV": {"r²SCAN": 289.83, "HSE06": 289.92, "PBEsol": 289.86}, "shifts": [{"from": "free pyridine's C bonded to H and 2 C (the one at 290.70 eV in r²SCAN, 1.39 and 1.39 Å from its heavy neighbours)", "eV": {"r²SCAN": -0.88, "HSE06": -0.82, "PBEsol": -0.95}, "initial-state_part_in_r²SCAN_eV": 0.22, "final-state_part_in_r²SCAN_eV": -1.1}], "in_r²SCAN": {"bader_charge_without_and_with_the_hole_e": [0.02, -1.22], "species'_gain_of_bader_electrons_with_the_hole": 0.13, "range_of_the_like_atoms'_initial-state_shifts_from_this_one_eV": [-0.06, 0.27], "correction_for_the_hole's_images_already_included_eV": 3.49}}], "agreement_of_the_functionals": {"shifts_whose_sign_they_agree_on": 3, "shifts_whose_sign_they_disagree_on": 0, "their_mean_span": "0.13 eV, or 14% of the shifts' mean size"}, "structure": {"about": "In Å, with z along the outward normal. The atoms with lines are numbered, and the rest of the species and the slab's nearest atoms follow.", "cell_ang": [[11.786, 0.0, 0.0], [-5.893, 10.207, 0.0], [0.0, 0.0, 26.0]], "atoms": ["N1 0.00 0.00 0.00", "C2 1.27 0.38 0.18", "C3 0.25 -1.54 1.81", "C 1.58 -1.16 1.98", "C -0.50 -0.94 0.81", "C 2.09 -0.17 1.15", "H 2.19 -1.62 2.75", "H -0.20 -2.30 2.44", "H -1.52 -1.24 0.60", "H 1.65 1.16 -0.47", "H 3.12 0.16 1.24", "H -0.46 -2.18 -1.26", "O 3.35 2.72 -1.18", "O -2.91 -1.50 -1.34", "H -0.73 2.29 -0.51", "H -3.69 -1.69 -0.79", "H 3.33 3.29 -0.40", "O 1.26 1.12 -3.28", "O -0.59 2.64 -1.40", "La -0.84 0.25 -2.81", "O -0.25 -2.05 -2.19", "La 1.40 3.43 -2.63", "H -2.97 1.12 -1.07", "H 4.99 1.21 -1.18", "La 3.23 -0.06 -3.17", "H 5.35 -1.29 -0.81", "H 3.19 -2.65 -1.12"]}, "run_times": ["the ground state of a slab in VASP, in PBEsol and then r²SCAN and then HSE06, with its answer to a field (119 atoms): 11,231 s on 16 vCPUs (AMD EPYC).", "a core hole of a slab in VASP, in PBEsol and then r²SCAN and then HSE06, 3 runs (119 atoms): 2,750 to 3,103 s each on 16 vCPUs (AMD EPYC, Intel Xeon)."]}